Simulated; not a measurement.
{"formula": "Na2Cu(OH)4", "space_group": "Pna2_1", "property": "magnetic ordering temperature, exchange couplings and magnons", "method": {"name": "r²SCAN+U (U = 3 eV on Cu) fit to collinear orders' energies, with a classical Monte Carlo", "program": "The DFT code and UppASD 6.0.2", "known_error": "Our tests had too few crystals with such spins to give its error."}, "notes": ["These values belong to the calculated collinear order, which may well not be the real one, and another order would have others.", "The couplings are from the energies of collinear orders, with the relaxed crystal held. 25 runs were made, in cells of up to 88 atoms. The k-meshes have 12 to 24 points.", "Without a U, this fit gave KCuF₃ five times its measured temperature, so with spins on Cu its temperatures may be far too high.", "The Curie–Weiss temperature is much rougher than an ordering temperature, and can have the wrong sign where couplings compete.", "A coupling's neighbours are the number of such pairs that an atom of its first site has, on average.", "With the same couplings, quantum spins S would have mean-field and Curie–Weiss temperatures (S + 1)/S times as large as these classical ones.", "With a U the couplings and magnons may still be too strong. Classical spins order too low, which can hide that in the temperature.", "The remaining notes are on the crystal's structure and ground state.", "In our tests on ten oxides and oxychlorides of divalent Cu, the gap in r²SCAN with a U missed measured ones by 0.4 eV on average, and was from 1.0 too narrow to 0.4 too wide.", "r²SCAN+U can choose the wrong magnetic order, or give one to a crystal that really has none."], "caution": "The crystal's structure or ground state is in some doubt; see the notes after the results.", "structure": {"cell": {"a": 6.665, "b": 6.634, "c": 8.945}, "sites": [["Na", "4a", -0.002, 0.2102, 0], ["Na", "4a", 0.2434, 0.4946, 0.2499], ["Cu", "4a", 0.2328, 0.4932, 0.7499], ["O", "4a", 0.0321, 0.2803, 0.754], ["O", "4a", 0.0524, 0.1934, 0.2491], ["O", "4a", 0.2076, 0.5152, 0.9715], ["O", "4a", 0.2376, 0.4827, 0.5278], ["H", "4a", 0.0017, 0.2416, 0.6527], ["H", "4a", 0.0123, 0.2075, 0.3519], ["H", "4a", 0.0971, 0.4567, 0.506], ["H", "4a", 0.2685, 0.1574, 0.4896]], "relaxed_in": "r²SCAN+U (U = 3 eV on Cu)", "starting_structure": "a measured one from the Crystallography Open Database"}, "values": {"curie_temperature_K": 12, "mean_field_temperature_K": 21, "curie_weiss_temperature_K": 21, "model_keeps_the_order": true, "magnon_bandwidth_meV": 21, "spin_wave_stiffness_meV_Å2": 23, "exchange_stiffness_pJ_per_m": 0.09, "mean_spins_with_what_they_induce_μB": {"Cu": 1.0}, "chief_couplings": [{"pair": "Cu–Cu", "distance_Å": 4.64, "neighbours": 2, "J_meV": 1.36}, {"pair": "Cu–Cu", "distance_Å": 4.77, "neighbours": 2, "J_meV": 1.26}, {"pair": "Cu–Cu", "distance_Å": 5.44, "neighbours": 2, "J_meV": 0.08}, {"pair": "Cu–Cu", "distance_Å": 5.57, "neighbours": 2, "J_meV": 0.05}, {"pair": "Cu–Cu", "distance_Å": 5.57, "neighbours": 2, "J_meV": -0.01}, {"pair": "Cu–Cu", "distance_Å": 5.72, "neighbours": 2, "J_meV": -0.01}, {"pair": "Cu–Cu", "distance_Å": 6.63, "neighbours": 2, "J_meV": 0.02}, {"pair": "Cu–Cu", "distance_Å": 6.67, "neighbours": 2, "J_meV": 0.01}, {"pair": "Cu–Cu", "distance_Å": 8.51, "neighbours": 2, "J_meV": -0.01}, {"pair": "Cu–Cu", "distance_Å": 8.51, "neighbours": 4, "J_meV": 0.0}, {"pair": "Cu–Cu", "distance_Å": 8.94, "neighbours": 2, "J_meV": 0.0}, {"pair": "Cu–Cu", "distance_Å": 9.4, "neighbours": 2, "J_meV": -0.05}]}, "ground_state": {"method": "r²SCAN+U", "program": "dft", "energy_above_hull_meV_per_atom": 0, "magnetic_order": "ferromagnetic", "kind_of_order_is_decided_in_this_method": false}, "notes_on_the_results": {"notes": ["They are fitted to E = −Σ J e·e over pairs of unit vectors, so a positive J favours parallel spins. There are 14 couplings, out to 9.4 Å, which take in those of longer bonds. Of the couplings, 1 is too small to tell from none, and taken as none. The fit has no separate term for 5 bonds within that reach, the shortest at 8.65 Å, so their couplings are either missing or taken in by others. The fit misses the energies by 0.00 meV per spin, where those energies span 5.4 meV per spin.", "All of one atom's couplings add up to: Cu +5.39 meV.", "In the model this order is stable against every small turn, so no spiral, canting or other order lies lower.", "The magnons are from linear spin-wave theory without anisotropy. Their stiffness is the geometric mean of three principal values that run from 4.1 to 55 meV Å².", "The remaining notes are on the crystal's structure and ground state.", "The magnetic order is undecided, since the lowest states are too close to rank with confidence.", "The gap depends on the order: in r²SCAN+U and on the same k-points, another state, with opposed spins and no net moment, has a gap that is 0.05 eV wider."]}, "run_times": {"this_property": ["r²SCAN+U single point, 25 runs (spin-polarised): from 16 s (44 atoms, 24 k-points) to 33 s (88 atoms, 12 k-points) on 16 vCPUs (AMD EPYC), summing to 10 min.", "UppASD, classical Heisenberg Monte Carlo temperature scan with the model's ground state and spin waves (4 spins and 52 couplings per cell, supercells of some thousands of spins): 28 s on 16 vCPUs (AMD EPYC).", "Together these used 2.8 vCPU-hours."]}}